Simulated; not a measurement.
{"formula": "CaLaMo2O6", "space_group": "Pm", "property": "effective masses", "method": {"name": "r²SCAN+U without spin–orbit coupling or phonons, as the bare bands' conductivity masses, averaged over each edge's carriers at 300 K", "program": "The DFT code and BoltzTraP2 26.3.1"}, "notes": ["A carrier's mass is the harmonic mean over directions.", "The distance to the next band is the least at one k-point, among the states within 0.1 eV of the edge.", "The moments are held in their order, which a real crystal may have lost at 300 K. Another order, even of nearly the same energy, can halve or double a heavy mass.", "Values are capped at 50 mₑ. A heavier mass is only rough, and the interpolation's noise can make it far too light.", "These masses can depend strongly on the U, and with the same U two codes differed by a quarter in one of our tests. Real carriers in such a crystal may hop as small polarons, which are left out.", "The remaining notes are on the crystal's structure and ground state.", "The gap in r²SCAN+U may be too narrow, but a U on Mo or W can also open a gap in a crystal that is really a metal.", "r²SCAN+U can choose the wrong magnetic order, or give one to a crystal that really has none.", "With a U, an order of the d orbitals can distort a crystal far more than it really does."], "caution": "Some of these results are doubtful; see the notes after them.", "values": {"electron_mass_mₑ": 2.4, "electron_masses_by_direction_mₑ": {"along [101]": 1.1, "along [10−1]": 3.0, "along b": "over 50"}, "electron_density_of_states_mass_mₑ": 5.9, "effective_density_of_conduction_states_at_300_K_per_cm3": 3.6e+20, "distance_to_the_next_conduction_band_of_its_spin_eV": 0.0, "hole_mass_mₑ": 6.1, "hole_masses_by_direction_mₑ": {"along [101]": 2.4, "along b": 20, "at 2° from [10−1]": 38}, "hole_density_of_states_mass_mₑ": 16, "effective_density_of_valence_states_at_300_K_per_cm3": 1.6e+21, "distance_to_the_next_valence_band_of_its_spin_eV": 0.0}, "structure": {"cell": {"a": 5.556, "b": 8.093, "c": 5.689, "beta": 90.42}, "sites": [["Ca", "1a", 0, 0, 0], ["Ca", "1b", 0.4977, 0.5, 0.3966], ["La", "1a", 0.4814, 0, 0.4959], ["La", "1b", 0.9771, 0.5, 0.9053], ["Mo", "2c", 0.4853, 0.2493, 0.95], ["Mo", "2c", 0.9858, 0.2506, 0.4489], ["O", "1a", 0.5889, 0, 0.9151], ["O", "1a", 0.8933, 0, 0.4076], ["O", "1b", 0.0898, 0.5, 0.4852], ["O", "1b", 0.3922, 0.5, 0.9892], ["O", "2c", 0.1779, 0.1945, 0.7395], ["O", "2c", 0.2729, 0.2001, 0.2481], ["O", "2c", 0.693, 0.3013, 0.647], ["O", "2c", 0.7871, 0.3039, 0.1632]], "relaxed_in": "r²SCAN+U (U = 2.7 eV on Mo)", "starting_structure": "a guess, made by putting other elements into another crystal's structure, and relaxing or resizing it with learned potentials"}, "ground_state": {"method": "r²SCAN+U", "program": "dft", "energy_above_hull_meV_per_atom": 9, "magnetic_order": "antiferromagnetic"}, "notes_on_the_results": {"notes": ["Electrons: 1.13 mₑ along [101], 2.99 along [10−1] and 160 along b, with a harmonic mean of 2.45. Their density-of-states mass, with all bands and valleys, is 5.93 mₑ. At the edge's own wavevector, the next band of its spin lies 0.02 eV higher. Among the states within 0.1 eV of the edge, that vertical distance falls to zero.", "The magnetic cell is twice as large as the crystal's primitive cell. That folds the bands, so the next band can be the same one, brought from another wavevector.", "The remaining notes are on the crystal's structure and ground state.", "The crystal's relaxation began in space group Pmn2_1 with 20 atoms in the primitive cell, and didn't keep that symmetry."], "on_the_method": {"known_error": "We have no test on magnets or on bands as narrow as its holes', whose masses depend strongly on the functional and the U, and whose real carriers often hop as small polarons."}}, "run_times": {"this_property": ["r²SCAN+U single point with band energies, 6 runs (40 atoms, 90 k-points, spin-polarised): from 51 s (bands at 2 k-points) to 18 min (bands at 320 k-points) on 16 vCPUs, summing to 47 min.", "BoltzTraP2, band interpolation and Boltzmann transport (40 atoms, 22 bands, 518 irreducible k-points): 7 s on 4 vCPUs (Intel Xeon).", "Together these used 13 vCPU-hours."]}}